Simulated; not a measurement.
{"formula": "Y2NbNi9", "space_group": "P4/mmm", "property": "relaxed structure and formation energy", "method": {"name": "r²SCAN", "program": "dft", "known_error": "On alloys and other crystals with few anions or none in our tests, it missed measured formation enthalpies by 0.05 eV per atom and volumes by 1.5% on average. Its competing phases and elements may have used any of our builds. Put on one zero, their energies agreed within 0.13 meV per atom in nine of ten, but about one magnetic run in fifty ended in another state."}, "notes": ["A learned potential took the relaxation's first steps, and DFT finished it. No distortion of lower symmetry was looked for, except any that an order of spins or orbitals brings, so the crystal may be unstable against one.", "The hull is built from a list of measured and predicted phases of these elements, in the same method. Most of those were relaxed by a learned potential and then loosely by DFT, which in a few left the potential's cell as it was.", "In our tests the cohesive energies of 22 transition metals missed by 0.4 eV per atom on average, and a compound carries its elements' errors in proportion.", "The states at the Fermi level are averaged over about 0.1 eV.", "A label such as Ni1 counts that element's sites, in the structure's order.", "Our list of phases has no other structure of this formula, so none was compared."], "structure": {"cell": {"a": 3.751, "c": 11.327}, "sites": [["Y", "2g", 0, 0, 0.3304], ["Nb", "1a", 0, 0, 0], ["Ni", "1c", 0.5, 0.5, 0], ["Ni", "2e", 0, 0.5, 0.5], ["Ni", "2h", 0.5, 0.5, 0.323], ["Ni", "4i", 0, 0.5, 0.1506]], "relaxed_in": "r²SCAN", "before_relaxation": {"source": "a guess, made by putting other elements into a known structure and scaling its cell", "space_group": "P4/mmm", "cell": {"a": 3.772, "c": 11.332}, "sites": [["Y", "2g", 0, 0, 0.3359], ["Nb", "1a", 0, 0, 0], ["Ni", "1c", 0.5, 0.5, 0], ["Ni", "2e", 0, 0.5, 0.5], ["Ni", "2h", 0.5, 0.5, 0.3298], ["Ni", "4i", 0, 0.5, 0.161]]}}, "values": {"formation_energy_eV_per_atom": -0.206, "energy_above_hull_meV_per_atom": 120, "cohesive_energy_eV_per_atom": 4.92, "band_gap_eV": 0.0, "states_at_fermi_level_per_eV_per_atom": 0.23, "unenhanced_sommerfeld_coefficient_mJ_per_K2_per_mol_of_atoms": 0.53, "density_g_per_cm3": 8.32, "volume_Å3_per_atom": 13.28, "magnetic_order": "none", "dimensions_of_bonding": 3, "is_polar": false, "nearest_neighbours_Å": {"Nb–Ni": 2.54, "Ni–Ni": 2.54, "Y–Ni": 2.65}, "neighbours": {"Y": "12 Ni (4 at 2.65, 4 at 2.69 and 4 at 2.77 Å) [cuboctahedron]", "Nb": "12 Ni (8 at 2.54 and 4 at 2.65 Å) [cuboctahedron]", "Ni1": "8 Ni at 2.54 Å and 4 Nb at 2.65 Å [cuboctahedron]", "Ni2": "8 Ni (4 at 2.65 and 4 at 2.75 Å) and 4 Y at 2.69 Å [cuboctahedron]", "Ni3": "4 Y at 2.65 Å and 8 Ni (4 at 2.71 and 4 at 2.75 Å) [cuboctahedron]", "Ni4": "2 Nb at 2.54 Å, 8 Ni (2 at 2.54, 4 at 2.65 and 2 at 2.71 Å) and 2 Y at 2.77 Å [cuboctahedron]"}, "shortest_distances_of_other_pairs_Å": {"Y–Nb": 3.74, "Y–Y": 3.75, "Nb–Nb": 3.75}, "lowest_mixture_of_other_formulas": [{"formula": "YNi3", "space_group": "R-3m", "share_of_atoms": 0.667, "formation_energy_eV_per_atom": -0.349, "structure_is_from": "the Materials Project"}, {"formula": "NbNi3", "space_group": "Pmmn", "share_of_atoms": 0.333, "formation_energy_eV_per_atom": -0.281, "structure_is_from": "the Materials Project"}], "energy_above_that_mixture_meV_per_atom": 120}, "notes_on_the_results": {"notes": ["The formation energy is relative to hcp Y (ferromagnetic in r²SCAN, unlike the real metal; the moments lower that metal by about 40 meV per Y atom), bcc Nb and ferromagnetic fcc Ni.", "No lower state came from starting with parallel spins. The first, coarse run had moments, which died in the relaxation."]}, "run_times": {"relaxation_and_ground_state": ["The learned potential PET-OMat, first guess at the structure, which DFT may not use (12 atoms): 12 s on 4 vCPUs (AMD EPYC).", "r²SCAN single point, 5 runs (12 atoms): from 10 s (196 k-points, light settings) to 20 s (588 k-points) on 4 vCPUs (AMD EPYC), summing to 74 s.", "r²SCAN relaxation, 2 runs (12 atoms, 256 k-points, spin-polarised, 5 steps): 19 to 21 s each on 16 vCPUs (AMD EPYC).", "r²SCAN single point with band energies (12 atoms, 288 k-points, bands at 149 k-points): 11 s on 16 vCPUs (AMD EPYC).", "Together these used 19 vCPU-minutes."]}}